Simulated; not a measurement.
{"material": "amorphous As₄₅Se₅₅", "nominal_atomic_percent": {"As": 45.0, "Se": 55.0}, "how_its_cells_were_made": "A learned potential (a NEP) cooled 6 melts of about 100 atoms (starting temperature 1200 K) at 0.7 K/ps, under 0.3 GPa, and another, PET-MAD, annealed them. VASP, in r²SCAN+rVV10 without spin, then relaxed each glass's atoms and volume at 0 K. The melts were cooled under a load, which was chosen to bring six trial glasses near their measured densities. So fast a quench leaves more disorder than a real glass has, and the composition may really crystallise or unmix.", "cell": "Number 6 of 6. One cell's values scatter about the glass's.", "atoms_in_the_cell": {"As": 46, "Se": 56}, "structure": {"method": "A learned potential's quench, last relaxed in r²SCAN+rVV10 by our DFT code.", "cubic_cell_side_angstrom": 14.259, "positions_angstrom": {"As": [[6.77, 8.8, 9.63], [13.12, 10.68, 8.02], [13.9, 14.09, 12.07], [8.1, 10.35, 0.94], [0.9, 7.43, 3.09], [5.76, 0.61, 4.39], [7.7, 5.67, 5.94], [7.54, 0.88, 6.1], [10.46, 3.51, 9.88], [2.1, 14.06, 3.98], [9.04, 12.41, 14.23], [5.79, 3.08, 3.92], [8.97, 8.01, 8.76], [10.81, 11.34, 4.02], [13.18, 0.4, 5.41], [13.05, 6.14, 11.53], [8.77, 4.34, 12.44], [2.56, 1.2, 13.22], [3.55, 5.91, 4.37], [11.75, 2.47, 13.69], [1.73, 2.98, 5.82], [11.17, 5.16, 13.14], [3.08, 7.32, 12.06], [9.71, 13.58, 3.63], [8.74, 2.54, 1.35], [7.82, 9.03, 11.86], [1.2, 1.5, 7.8], [1.22, 3.65, 9.06], [12.28, 4.31, 8.31], [6.2, 11.18, 6.93], [1.53, 9.14, 9.24], [6.78, 0.85, 13.02], [11.4, 13.0, 9.99], [4.21, 9.38, 11.31], [4.52, 2.19, 10.4], [12.34, 5.49, 4.63], [6.53, 7.85, 3.29], [2.01, 7.44, 0.9], [9.9, 6.18, 2.33], [13.77, 0.45, 1.26], [7.72, 1.07, 9.79], [6.07, 7.55, 5.71], [13.24, 8.66, 0.02], [6.36, 7.65, 13.34], [4.31, 13.68, 1.67], [0.14, 10.39, 4.86]], "Se": [[2.18, 10.62, 11.01], [11.13, 7.5, 3.97], [1.61, 5.1, 3.14], [14.08, 2.58, 0.1], [4.2, 13.66, 13.48], [3.56, 8.55, 8.12], [8.57, 12.99, 5.66], [11.11, 1.12, 4.44], [11.55, 0.18, 0.44], [2.69, 8.13, 4.59], [2.66, 12.13, 2.65], [1.01, 4.98, 7.03], [12.96, 8.5, 11.87], [10.72, 11.06, 13.02], [7.91, 5.85, 8.35], [5.22, 6.19, 11.75], [3.81, 0.13, 5.71], [2.89, 1.32, 2.25], [5.04, 6.2, 2.43], [12.16, 6.55, 9.33], [3.94, 10.5, 6.8], [11.45, 4.35, 2.66], [10.54, 7.11, 0.14], [13.58, 12.17, 10.66], [9.41, 7.4, 11.08], [7.56, 12.88, 12.44], [10.15, 11.09, 10.76], [12.77, 9.18, 6.13], [9.07, 1.89, 12.57], [11.25, 12.16, 7.72], [10.29, 10.08, 1.98], [8.2, 3.01, 3.67], [6.93, 0.93, 1.16], [10.84, 4.82, 6.45], [0.62, 11.8, 6.79], [7.63, 9.29, 6.17], [3.91, 3.1, 12.56], [0.57, 13.07, 14.03], [12.33, 2.68, 11.2], [14.06, 6.41, 0.44], [1.8, 6.86, 10.08], [9.66, 1.68, 8.5], [6.01, 3.93, 6.2], [7.83, 4.57, 0.43], [13.07, 1.26, 7.69], [14.13, 2.42, 4.4], [6.81, 11.41, 2.65], [1.26, 9.61, 0.25], [3.63, 3.77, 8.83], [6.64, 3.24, 10.01], [1.77, 0.51, 11.06], [4.81, 9.49, 13.68], [6.83, 11.18, 9.23], [5.1, 9.79, 3.04], [13.06, 11.71, 3.26], [6.32, 0.12, 8.02]]}}, "density": {"method": "The volume that VASP's r²SCAN+rVV10 gave after the learned potential's quench.", "known_error": "It was about 4% under the measured density in 32 chalcogenide glasses and films.", "g_per_cm3": 4.51}, "thermal_conductivity": {"method": "Calculated by the harmonic theory of Allen and Feldman, in r²SCAN+rVV10 without spin, by our plane-wave PAW DFT code. That relaxed the cell's atoms again at its volume, to 0.003 eV/Å, and found its force constants by perturbation theory, at 300 eV and Γ. They were interpolated to 4×4×4 wavevectors, with the long-ranged forces of the Born charges. A mode's diffusivity sums its couplings to the others by the heat flux, and we gave that sum's delta function a Gaussian's standard deviation of 0.38 meV, which is four spacings of the lower half of the modes. The modes have Bose–Einstein statistics, and the structure is frozen at every temperature. Anharmonicity, the long free paths of sound waves, any electrons' heat and a film's interfaces are left out.", "known_error": "It usually reads low, and it failed its check on changes. For about 35 chalcogenide glasses and films at room temperature, it gave a median of about 0.75 of the measured value, and 0.6 to 1.15 for eight in ten. Most bulk selenides read about 0.7, as did Ge₂Sb₂Te₅, the best-measured film, while one laboratory's films and two Te-rich glasses mostly read high. It followed the changes among bulk Ge–Ga–Se glasses, but among like tellurides it did worse than assuming none. Other temperatures are unchecked, and many such glasses soften or crystallise below 600 K.", "at_300_k_w_per_m_k": 0.153, "along_x_y_and_z_at_300_k_w_per_m_k": [0.174, 0.117, 0.168], "by_temperature_w_per_m_k": {"100 K": 0.136, "150 K": 0.145, "200 K": 0.15, "250 K": 0.152, "300 K": 0.153, "400 K": 0.154, "500 K": 0.155, "600 K": 0.155}}, "dielectric_response": {"method": "Perturbation theory in r²SCAN+rVV10 by our DFT code, on one shifted k-point, with the ions' part from the harmonic modes at Γ. One soft mode can dominate that part in a cell.", "known_error": "These weren't checked against measurements, and defect levels in a quenched cell's gap can inflate them. In 99 chalcogenide cells the electronic constant was a median 6% above that of a method in VASP, and the static one 9%. In this cell, the program warned that the k-points may be too few for this response.", "electronic_dielectric_constant": 9.12, "static_dielectric_constant": 12.9, "mean_born_charges_e": {"As": 1.47, "Se": -1.21}}, "run_times": ["r²SCAN+rVV10 relaxation, perturbation theory with a field and Allen–Feldman sums in our DFT code (102 atoms): 1,269 s on 16 vCPUs (AMD EPYC)."]}